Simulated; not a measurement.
{"formula": "C6H16I2N2Pd", "space_group": "C2/c", "property": "refractive index and optical absorption", "method": {"name": "r²SCAN+rVV10 by independent particles, moved to HSE06's gap, without excitons, local fields, phonons or spin–orbit coupling", "program": "dft", "known_error": "In our tests on three crystals of molecules or rare-gas atoms the refractive index was 6 to 9% too high, partly because their relaxed cells are denser than the measured ones."}, "notes": ["If p, d or f levels of I form a band edge, spin–orbit coupling mixes them, which can brighten a weak or forbidden transition, though not one that parity forbids, and can shrink the spread between polarisations.", "The onsets rest on HSE06's gap, which is too narrow in such crystals, and leave out excitons, which lower a real edge and so take back much of that error, or reverse it. In our two tests, that gap lay 0.3 and 0.4 eV above the measured edge of absorption."], "caution": "Some of these results are doubtful; see the notes after them.", "structure": {"cell": {"a": 7.847, "b": 14.751, "c": 10.377, "beta": 106.82}, "sites": [["N", "8f", 0.1696, 0.0881, 0.3507], ["H", "8f", 0.0236, 0.1722, 0.1084], ["H", "8f", 0.0949, 0.3466, 0.661], ["H", "8f", 0.1027, 0.4669, 0.6848], ["H", "8f", 0.1431, 0.2311, 0.3409], ["H", "8f", 0.1306, 0.0692, 0.542], ["H", "8f", 0.171, 0.4796, 0.4783], ["H", "8f", 0.1854, 0.3603, 0.4597], ["H", "8f", 0.2267, 0.3945, 0.8153], ["Pd", "4e", 0, 0.9809, 0.25], ["C", "8f", 0.0573, 0.171, 0.3218], ["C", "8f", 0.1792, 0.4043, 0.7067], ["C", "8f", 0.2401, 0.0785, 0.4981], ["I", "8f", 0.2174, 0.1461, 0.8746]], "relaxed_in": "r²SCAN+rVV10", "starting_structure": "a measured one from the Crystallography Open Database"}, "values": {"refractive_index_at_long_wavelengths": 1.89, "electronic_permittivity": 3.59, "refractive_index_at_589_nm": 1.99, "refractive_index_at_589_nm_by_polarisation": {"at 31° from c": 1.78, "at 48° from a": 2.04, "along b": 2.14}, "birefringence_at_long_wavelengths": 0.25, "birefringence_at_589_nm": 0.361, "abbe_number": null, "onset_of_direct_absorption_at_1_per_μm_eV": 2.83, "onset_above_band_gap_eV": 0.16, "onset_of_direct_absorption_at_10_per_μm_eV": 3.11, "direct_absorption_at_589_nm_per_μm": 0, "efficiency_of_an_ideal_solar_cell_0.5_μm_thick_by_direct_absorption_percent": 6.4}, "ground_state": {"method": "r²SCAN+rVV10", "program": "dft", "energy_above_hull_meV_per_atom": 138, "magnetic_order": "none"}, "notes_on_the_results": {"notes": ["Every transition is moved up by 0.77 eV, which makes the least direct gap 2.68 eV, as in HSE06. That is also its band gap.", "The transition across r²SCAN+rVV10's least direct gap, at Γ, is forbidden or nearly so: its Kane energy 2|p|²/m is under 0.01 eV. The first transition at that point whose mean Kane energy is 1 eV or more lies 1.50 eV higher.", "Some polarisation reaches 1 per μm at 2.79 eV, and at 3.12 eV all of them do, a spread of 0.32 eV. The first polarisation lies at 45° from a and the last at 34° from c, 84° apart.", "Up to 10 eV, the mean ε₂, smoothed by 0.1 eV, has peaks of 2.3 at 3.2 eV, 4.6 at 4.4 eV, 3.2 at 6.6 eV and 2.9 at 8.0 eV.", "The mean index rises by 0.1140 from 656 to 486 nm, for an Abbe number of 8.7, which doesn't count, since the crystal absorbs at or near those wavelengths.", "Sunlight (AM1.5G) offers 4.2 mA/cm² above the band gap of 2.68 eV, of which a film 500 nm thick on a mirror, with no reflection at its front, absorbs 2.9. With only the radiative loss of a perfect absorber with that gap, a film's efficiency would be 6.4%.", "Spin–orbit coupling, which is left out, narrows the least direct gap by 0.10 eV, and may move the onsets by as much.", "The remaining notes are on the crystal's structure and ground state.", "In our tests on crystals of molecules, so narrow a gap in r²SCAN+rVV10 was typically 25 to 40% narrower than HSE06's."]}, "run_times": {"this_property": ["HSE06 single point with band energies (54 atoms, 18 k-points, bands at 4 k-points): 45 s on 32 vCPUs (Intel Xeon).", "r²SCAN+rVV10 single point with independent-particle optics (54 atoms, 40 k-points, 20-point k-mesh for the optics, 248 bands, k·p interpolation between the k-points): 86 s on 16 vCPUs (Intel Xeon).", "r²SCAN+rVV10 single point with independent-particle optics (54 atoms, 40 k-points, 1 k-point for the optics, 81 empty bands): 32 s on 16 vCPUs (Intel Xeon).", "Together these used 55 vCPU-minutes."]}}